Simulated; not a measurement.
{"formula": "PaNS", "space_group": "P4/nmm", "property": "band gap under pressure", "method": {"name": "r²SCAN, from cells of slightly less and more volume with the shape and atoms relaxed, at 0 K", "program": "dft", "known_error": "In our tests of r²SCAN on nine mostly stiff crystals without moments, the gap's dE/d ln V was on average 1.0 eV from the measured one and its dE/dP 7 meV per GPa, though a soft crystal's error per GPa can be many times that."}, "notes": ["The remaining notes are on the crystal's structure and ground state.", "Few compounds of Pa have been made, so a missing competing phase is likelier than usual.", "The ground state's two gaps alone don't show whether spin–orbit coupling has inverted the bands.", "With spin–orbit coupling a gap in r²SCAN is usually too narrow, unless the bands are inverted, so it needn't be nearer the real one than the gap without."], "caution": "Some of these results are doubtful; see the notes after them.", "values": {"gap_slope_with_pressure_meV_per_GPa": -24.7, "gap_slope_with_log_volume_eV": 3.81, "least_direct_gap_slope_with_log_volume_eV": 3.81, "hydrostatic_bulk_modulus_GPa": 154}, "structure": {"origin_choice": 2, "cell": {"a": 3.839, "c": 6.673}, "sites": [["Pa", "2c", 0.25, 0.25, 0.1854], ["N", "2a", 0.75, 0.25, 0], ["S", "2c", 0.25, 0.25, 0.6317]], "relaxed_in": "r²SCAN", "starting_structure": "a calculated one from the Open Quantum Materials Database"}, "ground_state": {"method": "r²SCAN", "program": "dft", "energy_above_hull_meV_per_atom": 0, "band_gap_eV": 0.24, "band_gap_with_spin_orbit_eV": 0.12, "magnetic_order": "none"}, "notes_on_the_results": {"notes": ["With 1% less and more volume (steps of 0.01 in ln V), and the shape and atoms relaxed, the pressure changes by +1.59 and −1.50 GPa, which is a bulk modulus of 154 GPa. Each 1% of volume changes a by 0.25% and c by 0.49%.", "The r²SCAN gap changes by −39 meV when squeezed and by +38 meV when stretched, so dE/d ln V is 3.81 eV and dE/dP is −24.7 meV per GPa.", "The gap stays direct, so the least direct gap has nearly the same slope.", "Spin–orbit coupling more than halves the gap in r²SCAN, so these values, which leave it out, may be far off.", "The remaining notes are on the crystal's structure and ground state.", "In r²SCAN, a gap as narrow as this crystal's is often half the real one, or less."]}, "run_times": {"this_property": ["r²SCAN relaxation in a fixed cell, 7 runs (6 atoms, 384 k-points): from 8 s (1 step) to 19 s (2 steps) on 4 vCPUs (Intel Xeon), summing to 98 s.", "r²SCAN single point with band energies, 2 runs (6 atoms, 216 k-points, bands at 126 k-points): 8 s each on 4 vCPUs (Intel Xeon).", "Together these used 7.6 vCPU-minutes."]}}